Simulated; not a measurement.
{"formula": "CaLa2ScBi4", "space_group": "P2/m", "property": "Bader charges", "method": {"name": "r²SCAN+rVV10, with Bader's analysis of the density", "program": "our DFT code", "known_error": "In our tests on over 100 crystals, our DFT code's and VASP's mean charges of an element differed by 0.01 e in the median, and by about 0.3 e at most, in perchlorates, where our DFT code's match a calculation with all the electrons."}, "notes": ["A Bader charge is not an oxidation state: in a salt it's usually smaller, and in an alloy it also counts how the atoms share the space.", "Our own script averages the atoms' charges, and gives any maximum of the density on a bond between two like atoms of a non-metal or metalloid to those atoms.", "Electrons between the atoms, as in an electride, count as an atom's unless the density has a maximum there.", "The values leave out spin–orbit coupling."], "structure": {"cell": {"a": 7.71, "b": 4.57, "c": 7.984, "beta": 109.78}, "sites": [["Ca", "1a", 0, 0, 0], ["La", "1e", 0.5, 0.5, 0], ["La", "1g", 0.5, 0, 0.5], ["Sc", "1f", 0, 0.5, 0.5], ["Bi", "2m", 0.2282, 0, 0.7335], ["Bi", "2n", 0.2344, 0.5, 0.2556]], "relaxed_in": "r²SCAN+rVV10", "starting_structure": "a calculated one from the Alexandria database"}, "values": {"mean_charges_e": {"Ca": 1.37, "La": 1.53, "Sc": 1.56, "Bi": -1.5}, "mean_basin_volumes_Å3": {"Ca": 15.0, "La": 25.0, "Sc": 13.8, "Bi": 46.5}}, "ground_state": {"method": "r²SCAN+rVV10", "program": "our DFT code", "energy_above_hull_meV_per_atom": 77, "magnetic_order": "none"}, "run_times": {"this_property": ["Our DFT code, r²SCAN+rVV10 single point with Bader charges (8 atoms, 336 k-points): 16 s on 16 vCPUs (AMD EPYC)."]}}